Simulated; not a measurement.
{"material": "amorphous Ge₀.₉Zr₀.₁O₂ on 4H-SiC", "family": "amorphous insulators on GaN and silicon carbide", "design": {"channel": "4H-SiC", "host": "Ge", "guest": "Zr", "share": 0.1, "nitrogen": 0}, "what": "one periodic stack of amorphous Ge₀.₉Zr₀.₁O₂ and 4H-SiC(0001), with two interfaces", "formula": "Zr3C120Ge32H24O82Si120", "method": "Quenched from the melt with the learned potential PET-MAD, and partly relaxed in r²SCAN with the channel's inner planes held. The barriers use this stack's line-up, HSE06 edges for the channel, and dielectric-dependent PBE0 edges for the vibrating glass. The channel is two mirrored halves, whose backs are capped with hydrogen and face each other across a gap.", "check_against_measurements": {"summary": "Barriers for holes were compared with 18 photoemission values from three groups, mostly of simple oxides on GaN. A change of insulator within one group's values was 0.63 eV off, against 1.03 eV for predicting no change, but among the metal oxides alone it was hardly better than predicting no change. Barriers for electrons failed the same check (1.6 eV off, no better than no change), and oxynitrides, the interface's own dipole and the other properties are unchecked.", "properties": {"barrier for holes": {"bar": "missed, with an error in a change of 0.63 eV, where 0.5 was allowed and predicting no change gives 1.03", "least_change_taken_as_resolved": "0.65 eV"}}, "failed": {"barrier for electrons": "an error in a change of 1.63 eV, against a bar of 0.50 and 1.60 for predicting no change"}}, "known_limit": "Against 12 measured cases on GaN and SiC, ten of this method's conduction edges were within about 0.8 eV, as often high as low. MgO's was about 3 eV too low, and that of an oxide of Al and Ti 1.5 eV too high. So a change in the barrier for electrons between insulators was no better than predicting none.", "caveats": ["By our own rule, a cell is partly crystallised if its cations' strongest Bragg peak is over half a perfect crystal's. Glassy ones have 0.15 to 0.4 of it, and some lie between.", "The hybrid's gaps of these glasses can miss those of real films by about 2 eV either way. Silica's is 9.9 eV against a measured 8.9 (Afanas'ev and Stesmans, 2000), and MgO's barriers on GaN are 2.3 eV for holes and 0.1 for electrons, against a measured 1.2 and 2.8 (Supardan and colleagues, 2019)."], "quench_ps": 13.8, "partly_crystallised": false, "strongest_bragg_peak_of_the_cations": 0.304, "barriers_ev": {"electrons": -0.11, "holes": 3.497}, "r2scan_gap_at_one_k_point_ev": 1.574, "largest_force_left_ev_angstrom": 0.41, "structure_from_learned_potential": {"lattice_angstrom": [[9.228, 5.328, 0.0], [-9.228, 5.328, 0.0], [0.0, 0.0, 45.326]], "sites_fractional": [["Si", 0.999, 0.5091, 0.6073], ["Si", 0.1739, 0.8364, 0.6019], ["Si", 0.0012, 0.0043, 0.605], ["Si", 0.1655, 0.3312, 0.604], ["Si", 0.3309, 0.6628, 0.6046], ["Si", 0.3284, 0.159, 0.6045], ["Si", 0.4977, 0.4995, 0.6053], ["Si", 0.6654, 0.8341, 0.6043], ["Si", 0.5004, 0.001, 0.6028], ["Si", 0.6653, 0.3275, 0.6067], ["Si", 0.8336, 0.6698, 0.6042], ["Si", 0.8317, 0.1678, 0.6042], ["C", 0.1662, 0.6653, 0.5905], ["C", 0.3361, 0.0017, 0.5886], ["C", 0.1661, 0.1667, 0.5901], ["C", 0.332, 0.4977, 0.5905], ["C", 0.4974, 0.8311, 0.5907], ["C", 0.4988, 0.331, 0.593], ["C", 0.6652, 0.6664, 0.591], ["C", 0.8336, 0.001, 0.5909], ["C", 0.6673, 0.1673, 0.5897], ["C", 0.8299, 0.4989, 0.592], ["C", 0.0028, 0.837, 0.591], ["C", 0.9999, 0.3384, 0.5926], ["Si", 0.1662, 0.6656, 0.5491], ["Si", 0.334, 0.0006, 0.5481], ["Si", 0.1665, 0.1665, 0.5489], ["Si", 0.3331, 0.4995, 0.549], ["Si", 0.4993, 0.8327, 0.5491], ["Si", 0.5001, 0.3329, 0.55], ["Si", 0.6662, 0.6664, 0.5493], ["Si", 0.8334, 0.0002, 0.5492], ["Si", 0.6669, 0.1672, 0.5488], ["Si", 0.8325, 0.4992, 0.5498], ["Si", 0.0003, 0.8344, 0.5492], ["Si", 0.9999, 0.335, 0.5498], ["C", 0.1667, 0.5, 0.5353], ["C", 0.3333, 0.8333, 0.5353], ["C", 0.1667, 1.0, 0.5353], ["C", 0.3333, 0.3333, 0.5353], ["C", 0.5, 0.6667, 0.5353], ["C", 0.5, 0.1667, 0.5353], ["C", 0.6667, 0.5, 0.5353], ["C", 0.8333, 0.8333, 0.5353], ["C", 0.6667, 1.0, 0.5353], ["C", 0.8333, 0.3333, 0.5353], ["C", 0.0, 0.6667, 0.5353], ["C", 0.0, 0.1667, 0.5353], ["Si", 0.1667, 0.5, 0.4935], ["Si", 0.3333, 0.8333, 0.4935], ["Si", 0.1667, 1.0, 0.4935], ["Si", 0.3333, 0.3333, 0.4935], ["Si", 0.5, 0.6667, 0.4935], ["Si", 0.5, 0.1667, 0.4935], ["Si", 0.6667, 0.5, 0.4935], ["Si", 0.8333, 0.8333, 0.4935], ["Si", 0.6667, 1.0, 0.4935], ["Si", 0.8333, 0.3333, 0.4935], ["Si", 0.0, 0.6667, 0.4935], ["Si", 0.0, 0.1667, 0.4935], ["C", 0.1667, 0.6667, 0.4796], ["C", 0.3333, 0.0, 0.4796], ["C", 0.1667, 0.1667, 0.4796], ["C", 0.3333, 0.5, 0.4796], ["C", 0.5, 0.8333, 0.4796], ["C", 0.5, 0.3333, 0.4796], ["C", 0.6667, 0.6667, 0.4796], ["C", 0.8333, 0.0, 0.4796], ["C", 0.6667, 0.1667, 0.4796], ["C", 0.8333, 0.5, 0.4796], ["C", 0.0, 0.8333, 0.4796], ["C", 0.0, 0.3333, 0.4796], ["Si", 0.1667, 0.6667, 0.4379], ["Si", 0.3333, 0.0, 0.4379], ["Si", 0.1667, 0.1667, 0.4379], ["Si", 0.3333, 0.5, 0.4379], ["Si", 0.5, 0.8333, 0.4379], ["Si", 0.5, 0.3333, 0.4379], ["Si", 0.6667, 0.6667, 0.4379], ["Si", 0.8333, 0.0, 0.4379], ["Si", 0.6667, 0.1667, 0.4379], ["Si", 0.8333, 0.5, 0.4379], ["Si", 0.0, 0.8333, 0.4379], ["Si", 0.0, 0.3333, 0.4379], ["C", 1.0, 0.5, 0.4242], ["C", 0.1667, 0.8333, 0.4242], ["C", 0.0, 0.0, 0.4242], ["C", 0.1667, 0.3333, 0.4242], ["C", 0.3333, 0.6667, 0.4242], ["C", 0.3333, 0.1667, 0.4242], ["C", 0.5, 0.5, 0.4242], ["C", 0.6667, 0.8333, 0.4242], ["C", 0.5, 1.0, 0.4242], ["C", 0.6667, 0.3333, 0.4242], ["C", 0.8333, 0.6667, 0.4242], ["C", 0.8333, 0.1667, 0.4242], ["Si", 1.0, 0.5, 0.3824], ["Si", 0.1667, 0.8333, 0.3824], ["Si", 0.0, 0.0, 0.3824], ["Si", 0.1667, 0.3333, 0.3824], ["Si", 0.3333, 0.6667, 0.3824], ["Si", 0.3333, 0.1667, 0.3824], ["Si", 0.5, 0.5, 0.3824], ["Si", 0.6667, 0.8333, 0.3824], ["Si", 0.5, 1.0, 0.3824], ["Si", 0.6667, 0.3333, 0.3824], ["Si", 0.8333, 0.6667, 0.3824], ["Si", 0.8333, 0.1667, 0.3824], ["C", 0.1667, 0.6667, 0.3685], ["C", 0.3333, 0.0, 0.3685], ["C", 0.1667, 0.1667, 0.3685], ["C", 0.3333, 0.5, 0.3685], ["C", 0.5, 0.8333, 0.3685], ["C", 0.5, 0.3333, 0.3685], ["C", 0.6667, 0.6667, 0.3685], ["C", 0.8333, 0.0, 0.3685], ["C", 0.6667, 0.1667, 0.3685], ["C", 0.8333, 0.5, 0.3685], ["C", 0.0, 0.8333, 0.3685], ["C", 0.0, 0.3333, 0.3685], ["H", 0.1667, 0.6667, 0.3449], ["H", 0.3333, 0.0, 0.3449], ["H", 0.1667, 0.1667, 0.3449], ["H", 0.3333, 0.5, 0.3449], ["H", 0.5, 0.8333, 0.3449], ["H", 0.5, 0.3333, 0.3449], ["H", 0.6667, 0.6667, 0.3449], ["H", 0.8333, 0.0, 0.3449], ["H", 0.6667, 0.1667, 0.3449], ["H", 0.8333, 0.5, 0.3449], ["H", 0.0, 0.8333, 0.3449], ["H", 0.0, 0.3333, 0.3449], ["Si", 0.9965, 0.5038, 0.9979], ["Si", 0.1701, 0.8388, 0.0002], ["Si", 0.0081, 0.0031, 0.9993], ["Si", 0.1675, 0.336, 0.9992], ["Si", 0.3307, 0.6679, 0.0008], ["Si", 0.3395, 0.1712, 0.0004], ["Si", 0.4999, 0.5048, 0.0001], ["Si", 0.6678, 0.8375, 0.9986], ["Si", 0.5041, 0.0018, 0.0003], ["Si", 0.6649, 0.3356, 0.9993], ["Si", 0.8371, 0.6671, 0.999], ["Si", 0.8369, 0.1707, 0.999], ["C", 0.1643, 0.6688, 0.0135], ["C", 0.3378, 0.0034, 0.014], ["C", 0.1711, 0.1704, 0.0136], ["C", 0.3325, 0.5018, 0.014], ["C", 0.5012, 0.8342, 0.014], ["C", 0.5016, 0.3382, 0.0142], ["C", 0.6699, 0.6713, 0.0125], ["C", 0.8377, 0.0027, 0.0124], ["C", 0.6695, 0.1698, 0.0134], ["C", 0.8318, 0.4997, 0.0137], ["C", 0.0022, 0.8357, 0.0139], ["C", 0.0014, 0.3384, 0.0129], ["Si", 0.1656, 0.6667, 0.0552], ["Si", 0.3341, 0.0004, 0.0555], ["Si", 0.1674, 0.1674, 0.0553], ["Si", 0.3329, 0.4999, 0.0555], ["Si", 0.5004, 0.8335, 0.0555], ["Si", 0.5003, 0.3343, 0.0555], ["Si", 0.6675, 0.6678, 0.0548], ["Si", 0.8342, 0.0003, 0.0548], ["Si", 0.6675, 0.1675, 0.0551], ["Si", 0.8331, 0.4997, 0.0551], ["Si", 0.0002, 0.8337, 0.0553], ["Si", 0.0001, 0.3346, 0.0548], ["C", 0.1667, 0.5, 0.0693], ["C", 0.3333, 0.8333, 0.0693], ["C", 0.1667, 1.0, 0.0693], ["C", 0.3333, 0.3333, 0.0693], ["C", 0.5, 0.6667, 0.0693], ["C", 0.5, 0.1667, 0.0693], ["C", 0.6667, 0.5, 0.0693], ["C", 0.8333, 0.8333, 0.0693], ["C", 0.6667, 1.0, 0.0693], ["C", 0.8333, 0.3333, 0.0693], ["C", 0.0, 0.6667, 0.0693], ["C", 0.0, 0.1667, 0.0693], ["Si", 0.1667, 0.5, 0.1111], ["Si", 0.3333, 0.8333, 0.1111], ["Si", 0.1667, 1.0, 0.1111], ["Si", 0.3333, 0.3333, 0.1111], ["Si", 0.5, 0.6667, 0.1111], ["Si", 0.5, 0.1667, 0.1111], ["Si", 0.6667, 0.5, 0.1111], ["Si", 0.8333, 0.8333, 0.1111], ["Si", 0.6667, 1.0, 0.1111], ["Si", 0.8333, 0.3333, 0.1111], ["Si", 0.0, 0.6667, 0.1111], ["Si", 0.0, 0.1667, 0.1111], ["C", 0.1667, 0.6667, 0.125], ["C", 0.3333, 0.0, 0.125], ["C", 0.1667, 0.1667, 0.125], ["C", 0.3333, 0.5, 0.125], ["C", 0.5, 0.8333, 0.125], ["C", 0.5, 0.3333, 0.125], ["C", 0.6667, 0.6667, 0.125], ["C", 0.8333, 0.0, 0.125], ["C", 0.6667, 0.1667, 0.125], ["C", 0.8333, 0.5, 0.125], ["C", 0.0, 0.8333, 0.125], ["C", 0.0, 0.3333, 0.125], ["Si", 0.1667, 0.6667, 0.1667], ["Si", 0.3333, 0.0, 0.1667], ["Si", 0.1667, 0.1667, 0.1667], ["Si", 0.3333, 0.5, 0.1667], ["Si", 0.5, 0.8333, 0.1667], ["Si", 0.5, 0.3333, 0.1667], ["Si", 0.6667, 0.6667, 0.1667], ["Si", 0.8333, 0.0, 0.1667], ["Si", 0.6667, 0.1667, 0.1667], ["Si", 0.8333, 0.5, 0.1667], ["Si", 0.0, 0.8333, 0.1667], ["Si", 0.0, 0.3333, 0.1667], ["C", 1.0, 0.5, 0.1804], ["C", 0.1667, 0.8333, 0.1804], ["C", 0.0, 0.0, 0.1804], ["C", 0.1667, 0.3333, 0.1804], ["C", 0.3333, 0.6667, 0.1804], ["C", 0.3333, 0.1667, 0.1804], ["C", 0.5, 0.5, 0.1804], ["C", 0.6667, 0.8333, 0.1804], ["C", 0.5, 1.0, 0.1804], ["C", 0.6667, 0.3333, 0.1804], ["C", 0.8333, 0.6667, 0.1804], ["C", 0.8333, 0.1667, 0.1804], ["Si", 1.0, 0.5, 0.2222], ["Si", 0.1667, 0.8333, 0.2222], ["Si", 0.0, 0.0, 0.2222], ["Si", 0.1667, 0.3333, 0.2222], ["Si", 0.3333, 0.6667, 0.2222], ["Si", 0.3333, 0.1667, 0.2222], ["Si", 0.5, 0.5, 0.2222], ["Si", 0.6667, 0.8333, 0.2222], ["Si", 0.5, 1.0, 0.2222], ["Si", 0.6667, 0.3333, 0.2222], ["Si", 0.8333, 0.6667, 0.2222], ["Si", 0.8333, 0.1667, 0.2222], ["C", 0.1667, 0.6667, 0.2361], ["C", 0.3333, 0.0, 0.2361], ["C", 0.1667, 0.1667, 0.2361], ["C", 0.3333, 0.5, 0.2361], ["C", 0.5, 0.8333, 0.2361], ["C", 0.5, 0.3333, 0.2361], ["C", 0.6667, 0.6667, 0.2361], ["C", 0.8333, 0.0, 0.2361], ["C", 0.6667, 0.1667, 0.2361], ["C", 0.8333, 0.5, 0.2361], ["C", 0.0, 0.8333, 0.2361], ["C", 0.0, 0.3333, 0.2361], ["H", 0.1667, 0.6667, 0.2597], ["H", 0.3333, 0.0, 0.2597], ["H", 0.1667, 0.1667, 0.2597], ["H", 0.3333, 0.5, 0.2597], ["H", 0.5, 0.8333, 0.2597], ["H", 0.5, 0.3333, 0.2597], ["H", 0.6667, 0.6667, 0.2597], ["H", 0.8333, 0.0, 0.2597], ["H", 0.6667, 0.1667, 0.2597], ["H", 0.8333, 0.5, 0.2597], ["H", 0.0, 0.8333, 0.2597], ["H", 0.0, 0.3333, 0.2597], ["Ge", 0.1085, 0.7175, 0.8502], ["O", 0.1246, 0.6495, 0.9153], ["O", 0.6494, 0.3325, 0.9633], ["O", 0.4878, 0.5021, 0.6415], ["Ge", 0.2017, 0.6981, 0.7505], ["Ge", 0.8597, 0.2903, 0.7978], ["O", 0.268, 0.0484, 0.9145], ["O", 0.5138, 0.0044, 0.9641], ["Zr", 0.4312, 0.3635, 0.8395], ["O", 0.1671, 0.3245, 0.6406], ["O", 0.0048, 0.0805, 0.9101], ["O", 0.358, 0.9552, 0.7973], ["O", 0.8044, 0.525, 0.9101], ["O", 0.7987, 0.6633, 0.7854], ["Ge", 0.9886, 0.7577, 0.7864], ["O", 0.9606, 0.5607, 0.8635], ["O", 0.5085, 0.3493, 0.6977], ["O", 0.0634, 0.9427, 0.7938], ["O", 0.009, 0.0225, 0.6415], ["Ge", 0.9538, 0.6278, 0.9355], ["O", 0.1582, 0.3298, 0.9633], ["O", 0.9867, 0.5084, 0.9616], ["O", 0.3336, 0.8722, 0.7378], ["O", 0.2638, 0.6558, 0.7826], ["O", 0.3577, 0.18, 0.8579], ["O", 0.2615, 0.2558, 0.8024], ["O", 0.0433, 0.7078, 0.7534], ["Ge", 0.6923, 0.4147, 0.7074], ["O", 0.7305, 0.2688, 0.7014], ["Ge", 0.1148, 0.2663, 0.8264], ["Ge", 0.1216, 0.9465, 0.9391], ["O", 0.4401, 0.8158, 0.916], ["O", 0.3029, 0.1272, 0.6398], ["O", 0.8338, 0.7737, 0.8693], ["Zr", 0.8871, 0.9753, 0.8757], ["O", 0.6943, 0.4339, 0.745], ["O", 0.8212, 0.165, 0.6402], ["Ge", 0.584, 0.926, 0.9397], ["O", 0.5507, 0.1579, 0.914], ["O", 0.2729, 0.7187, 0.8449], ["O", 0.7665, 0.0446, 0.738], ["O", 0.8491, 0.6623, 0.9637], ["O", 0.6601, 0.8464, 0.9621], ["O", 0.192, 0.119, 0.6888], ["Ge", 0.6513, 0.8573, 0.6773], ["Ge", 0.2811, 0.4662, 0.7279], ["O", 0.2648, 0.4019, 0.8455], ["O", 0.521, 0.3899, 0.7935], ["Ge", 0.6259, 0.1014, 0.8854], ["O", 0.0247, 0.1023, 0.8455], ["O", 0.7109, 0.0318, 0.9106], ["O", 0.7942, 0.9132, 0.7987], ["O", 0.6659, 0.3039, 0.6433], ["O", 0.1952, 0.57, 0.7254], ["O", 0.5201, 0.8132, 0.8109], ["Ge", 0.3621, 0.181, 0.7075], ["O", 0.034, 0.0144, 0.963], ["Ge", 0.2815, 0.6585, 0.928], ["Ge", 0.3938, 0.5618, 0.6641], ["Ge", 0.4658, 0.5127, 0.9271], ["O", 0.9866, 0.9962, 0.7446], ["Zr", 0.0016, 0.2349, 0.9331], ["O", 0.327, 0.67, 0.9653], ["O", 0.7038, 0.1216, 0.8026], ["O", 0.8845, 0.3238, 0.7586], ["O", 0.7202, 0.9952, 0.8561], ["O", 0.8044, 0.8727, 0.6948], ["O", 0.612, 0.4956, 0.8596], ["O", 0.5075, 0.0123, 0.6385], ["O", 0.5026, 0.6969, 0.6896], ["Ge", 0.7285, 0.6082, 0.888], ["Ge", 0.2288, 0.9684, 0.6648], ["O", 0.3078, 0.5139, 0.916], ["Ge", 0.7433, 0.1933, 0.7368], ["Ge", 0.7064, 0.4753, 0.7821], ["Ge", 0.3488, 0.3297, 0.7686], ["O", 0.1972, 0.2896, 0.7432], ["O", 0.9836, 0.3337, 0.8968], ["Ge", 0.3469, 0.7876, 0.8104], ["O", 0.6616, 0.8315, 0.6398], ["O", 0.6425, 0.0131, 0.6858], ["Ge", 0.8944, 0.0267, 0.7168], ["O", 0.0747, 0.8213, 0.6833], ["O", 0.3497, 0.1678, 0.9641], ["O", 0.7948, 0.4123, 0.8048], ["O", 0.1743, 0.8493, 0.964], ["O", 0.2858, 0.4273, 0.6899], ["O", 0.4578, 0.9938, 0.8677], ["O", 0.4612, 0.3542, 0.9153], ["Ge", 0.6631, 0.1434, 0.6588], ["O", 0.8316, 0.5667, 0.6926], ["O", 0.4935, 0.508, 0.9646], ["Ge", 0.9171, 0.3818, 0.867], ["Ge", 0.0929, 0.1772, 0.6652], ["O", 0.3245, 0.6444, 0.6406], ["Ge", 0.4018, 0.0207, 0.7613], ["Ge", 0.9551, 0.6594, 0.6643], ["O", 0.1991, 0.8379, 0.6372], ["Ge", 0.9614, 0.0217, 0.7822], ["O", 0.7315, 0.2606, 0.8647], ["O", 0.3439, 0.1545, 0.7478], ["O", 0.9976, 0.5402, 0.6433], ["O", 0.8437, 0.1696, 0.9629], ["O", 0.0651, 0.7007, 0.8126], ["O", 0.0026, 0.2024, 0.7922], ["Ge", 0.6859, 0.964, 0.8183], ["O", 0.9777, 0.1776, 0.6926], ["O", 0.982, 0.3457, 0.8309], ["O", 0.3793, 0.0429, 0.69], ["O", 0.6177, 0.6537, 0.9097], ["Ge", 0.3142, 0.0246, 0.8782], ["O", 0.1498, 0.8863, 0.8634], ["O", 0.9951, 0.8012, 0.9187], ["Ge", 0.4997, 0.2464, 0.9389], ["O", 0.435, 0.5069, 0.7509], ["O", 0.5771, 0.1446, 0.7524], ["O", 0.8419, 0.6853, 0.6398]]}, "structure_after_r2scan": {"lattice_angstrom": [[9.228, 5.328, 0.0], [-9.228, 5.328, 0.0], [0.0, 0.0, 45.326]], "sites_fractional": [["Si", 0.9975, 0.5064, 0.6074], ["Si", 0.1723, 0.8345, 0.6027], ["Si", 0.9988, 0.0007, 0.6042], ["Si", 0.1645, 0.3291, 0.604], ["Si", 0.3303, 0.661, 0.6047], ["Si", 0.3273, 0.1564, 0.6052], ["Si", 0.4979, 0.4972, 0.6049], ["Si", 0.6641, 0.8315, 0.6037], ["Si", 0.4985, 0.9984, 0.603], ["Si", 0.6648, 0.3254, 0.607], ["Si", 0.8317, 0.6669, 0.6044], ["Si", 0.8312, 0.1651, 0.604], ["C", 0.1654, 0.6637, 0.591], ["C", 0.3346, 0.9994, 0.589], ["C", 0.1655, 0.1648, 0.5903], ["C", 0.3313, 0.4958, 0.5907], ["C", 0.4963, 0.8294, 0.5908], ["C", 0.4982, 0.3284, 0.5933], ["C", 0.6646, 0.6645, 0.5908], ["C", 0.8319, 0.9987, 0.5906], ["C", 0.6663, 0.1651, 0.59], ["C", 0.8289, 0.4968, 0.5921], ["C", 0.001, 0.8338, 0.5912], ["C", 0.9991, 0.3362, 0.5927], ["Si", 0.1662, 0.6655, 0.5492], ["Si", 0.3337, 0.0002, 0.5483], ["Si", 0.1666, 0.1663, 0.5489], ["Si", 0.3329, 0.4991, 0.5491], ["Si", 0.4989, 0.8324, 0.549], ["Si", 0.4999, 0.3322, 0.5501], ["Si", 0.6662, 0.666, 0.5491], ["Si", 0.833, 0.9997, 0.549], ["Si", 0.6667, 0.1669, 0.5489], ["Si", 0.8322, 0.4987, 0.5498], ["Si", 0.0002, 0.8338, 0.5492], ["Si", 0.9998, 0.3346, 0.5498], ["C", 0.1667, 0.5, 0.5353], ["C", 0.3333, 0.8333, 0.5353], ["C", 0.1667, 1.0, 0.5353], ["C", 0.3333, 0.3333, 0.5353], ["C", 0.5, 0.6667, 0.5353], ["C", 0.5, 0.1667, 0.5353], ["C", 0.6667, 0.5, 0.5353], ["C", 0.8333, 0.8333, 0.5353], ["C", 0.6667, 1.0, 0.5353], ["C", 0.8333, 0.3333, 0.5353], ["C", 0.0, 0.6667, 0.5353], ["C", 0.0, 0.1667, 0.5353], ["Si", 0.1667, 0.5, 0.4935], ["Si", 0.3333, 0.8333, 0.4935], ["Si", 0.1667, 1.0, 0.4935], ["Si", 0.3333, 0.3333, 0.4935], ["Si", 0.5, 0.6667, 0.4935], ["Si", 0.5, 0.1667, 0.4935], ["Si", 0.6667, 0.5, 0.4935], ["Si", 0.8333, 0.8333, 0.4935], ["Si", 0.6667, 1.0, 0.4935], ["Si", 0.8333, 0.3333, 0.4935], ["Si", 0.0, 0.6667, 0.4935], ["Si", 0.0, 0.1667, 0.4935], ["C", 0.1667, 0.6667, 0.4796], ["C", 0.3333, 0.0, 0.4796], ["C", 0.1667, 0.1667, 0.4796], ["C", 0.3333, 0.5, 0.4796], ["C", 0.5, 0.8333, 0.4796], ["C", 0.5, 0.3333, 0.4796], ["C", 0.6667, 0.6667, 0.4796], ["C", 0.8333, 0.0, 0.4796], ["C", 0.6667, 0.1667, 0.4796], ["C", 0.8333, 0.5, 0.4796], ["C", 0.0, 0.8333, 0.4796], ["C", 0.0, 0.3333, 0.4796], ["Si", 0.1667, 0.6667, 0.4379], ["Si", 0.3333, 0.0, 0.4379], ["Si", 0.1667, 0.1667, 0.4379], ["Si", 0.3333, 0.5, 0.4379], ["Si", 0.5, 0.8333, 0.4379], ["Si", 0.5, 0.3333, 0.4379], ["Si", 0.6667, 0.6667, 0.4379], ["Si", 0.8333, 0.0, 0.4379], ["Si", 0.6667, 0.1667, 0.4379], ["Si", 0.8333, 0.5, 0.4379], ["Si", 0.0, 0.8333, 0.4379], ["Si", 0.0, 0.3333, 0.4379], ["C", 1.0, 0.5, 0.4242], ["C", 0.1667, 0.8333, 0.4242], ["C", 0.0, 0.0, 0.4242], ["C", 0.1667, 0.3333, 0.4242], ["C", 0.3333, 0.6667, 0.4242], ["C", 0.3333, 0.1667, 0.4242], ["C", 0.5, 0.5, 0.4242], ["C", 0.6667, 0.8333, 0.4242], ["C", 0.5, 1.0, 0.4242], ["C", 0.6667, 0.3333, 0.4242], ["C", 0.8333, 0.6667, 0.4242], ["C", 0.8333, 0.1667, 0.4242], ["Si", 1.0, 0.5, 0.3824], ["Si", 0.1667, 0.8333, 0.3824], ["Si", 0.0, 0.0, 0.3824], ["Si", 0.1667, 0.3333, 0.3824], ["Si", 0.3333, 0.6667, 0.3824], ["Si", 0.3333, 0.1667, 0.3824], ["Si", 0.5, 0.5, 0.3824], ["Si", 0.6667, 0.8333, 0.3824], ["Si", 0.5, 1.0, 0.3824], ["Si", 0.6667, 0.3333, 0.3824], ["Si", 0.8333, 0.6667, 0.3824], ["Si", 0.8333, 0.1667, 0.3824], ["C", 0.1667, 0.6667, 0.3685], ["C", 0.3333, 0.0, 0.3685], ["C", 0.1667, 0.1667, 0.3685], ["C", 0.3333, 0.5, 0.3685], ["C", 0.5, 0.8333, 0.3685], ["C", 0.5, 0.3333, 0.3685], ["C", 0.6667, 0.6667, 0.3685], ["C", 0.8333, 0.0, 0.3685], ["C", 0.6667, 0.1667, 0.3685], ["C", 0.8333, 0.5, 0.3685], ["C", 0.0, 0.8333, 0.3685], ["C", 0.0, 0.3333, 0.3685], ["H", 0.1667, 0.6667, 0.3449], ["H", 0.3333, 0.0, 0.3449], ["H", 0.1667, 0.1667, 0.3449], ["H", 0.3333, 0.5, 0.3449], ["H", 0.5, 0.8333, 0.3449], ["H", 0.5, 0.3333, 0.3449], ["H", 0.6667, 0.6667, 0.3449], ["H", 0.8333, 0.0, 0.3449], ["H", 0.6667, 0.1667, 0.3449], ["H", 0.8333, 0.5, 0.3449], ["H", 0.0, 0.8333, 0.3449], ["H", 0.0, 0.3333, 0.3449], ["Si", 0.9958, 0.5034, 0.9986], ["Si", 0.165, 0.8388, 0.9996], ["Si", 0.0025, 0.0019, 0.0006], ["Si", 0.1649, 0.3343, 0.9993], ["Si", 0.3284, 0.6676, 0.001], ["Si", 0.3359, 0.1702, 0.0008], ["Si", 0.4991, 0.505, 0.9998], ["Si", 0.6653, 0.8354, 0.9997], ["Si", 0.5012, 0.0013, 0.0009], ["Si", 0.6626, 0.3343, 0.9999], ["Si", 0.8346, 0.6658, 0.9992], ["Si", 0.8346, 0.1694, 0.0001], ["C", 0.1629, 0.6699, 0.0133], ["C", 0.3343, 0.0021, 0.0137], ["C", 0.1679, 0.1691, 0.0138], ["C", 0.331, 0.5011, 0.0135], ["C", 0.4986, 0.8334, 0.0142], ["C", 0.4993, 0.3378, 0.0141], ["C", 0.6681, 0.6698, 0.0128], ["C", 0.834, 0.0013, 0.0133], ["C", 0.6673, 0.1691, 0.0137], ["C", 0.8301, 0.4988, 0.0138], ["C", 0.9986, 0.8348, 0.0141], ["C", 0.0001, 0.3377, 0.0131], ["Si", 0.1654, 0.6671, 0.0552], ["Si", 0.3333, 0.9999, 0.0555], ["Si", 0.167, 0.1672, 0.0555], ["Si", 0.3325, 0.4996, 0.0553], ["Si", 0.4998, 0.8332, 0.0556], ["Si", 0.5, 0.3344, 0.0555], ["Si", 0.6673, 0.6673, 0.055], ["Si", 0.8335, 0.9998, 0.0553], ["Si", 0.6672, 0.1675, 0.0554], ["Si", 0.8326, 0.4993, 0.0553], ["Si", 0.9995, 0.8334, 0.0555], ["Si", 1.0, 0.3345, 0.055], ["C", 0.1667, 0.5, 0.0693], ["C", 0.3333, 0.8333, 0.0693], ["C", 0.1667, 1.0, 0.0693], ["C", 0.3333, 0.3333, 0.0693], ["C", 0.5, 0.6667, 0.0693], ["C", 0.5, 0.1667, 0.0693], ["C", 0.6667, 0.5, 0.0693], ["C", 0.8333, 0.8333, 0.0693], ["C", 0.6667, 1.0, 0.0693], ["C", 0.8333, 0.3333, 0.0693], ["C", 0.0, 0.6667, 0.0693], ["C", 0.0, 0.1667, 0.0693], ["Si", 0.1667, 0.5, 0.1111], ["Si", 0.3333, 0.8333, 0.1111], ["Si", 0.1667, 1.0, 0.1111], ["Si", 0.3333, 0.3333, 0.1111], ["Si", 0.5, 0.6667, 0.1111], ["Si", 0.5, 0.1667, 0.1111], ["Si", 0.6667, 0.5, 0.1111], ["Si", 0.8333, 0.8333, 0.1111], ["Si", 0.6667, 1.0, 0.1111], ["Si", 0.8333, 0.3333, 0.1111], ["Si", 0.0, 0.6667, 0.1111], ["Si", 0.0, 0.1667, 0.1111], ["C", 0.1667, 0.6667, 0.125], ["C", 0.3333, 0.0, 0.125], ["C", 0.1667, 0.1667, 0.125], ["C", 0.3333, 0.5, 0.125], ["C", 0.5, 0.8333, 0.125], ["C", 0.5, 0.3333, 0.125], ["C", 0.6667, 0.6667, 0.125], ["C", 0.8333, 0.0, 0.125], ["C", 0.6667, 0.1667, 0.125], ["C", 0.8333, 0.5, 0.125], ["C", 0.0, 0.8333, 0.125], ["C", 0.0, 0.3333, 0.125], ["Si", 0.1667, 0.6667, 0.1667], ["Si", 0.3333, 0.0, 0.1667], ["Si", 0.1667, 0.1667, 0.1667], ["Si", 0.3333, 0.5, 0.1667], ["Si", 0.5, 0.8333, 0.1667], ["Si", 0.5, 0.3333, 0.1667], ["Si", 0.6667, 0.6667, 0.1667], ["Si", 0.8333, 0.0, 0.1667], ["Si", 0.6667, 0.1667, 0.1667], ["Si", 0.8333, 0.5, 0.1667], ["Si", 0.0, 0.8333, 0.1667], ["Si", 0.0, 0.3333, 0.1667], ["C", 1.0, 0.5, 0.1804], ["C", 0.1667, 0.8333, 0.1804], ["C", 0.0, 0.0, 0.1804], ["C", 0.1667, 0.3333, 0.1804], ["C", 0.3333, 0.6667, 0.1804], ["C", 0.3333, 0.1667, 0.1804], ["C", 0.5, 0.5, 0.1804], ["C", 0.6667, 0.8333, 0.1804], ["C", 0.5, 1.0, 0.1804], ["C", 0.6667, 0.3333, 0.1804], ["C", 0.8333, 0.6667, 0.1804], ["C", 0.8333, 0.1667, 0.1804], ["Si", 1.0, 0.5, 0.2222], ["Si", 0.1667, 0.8333, 0.2222], ["Si", 0.0, 0.0, 0.2222], ["Si", 0.1667, 0.3333, 0.2222], ["Si", 0.3333, 0.6667, 0.2222], ["Si", 0.3333, 0.1667, 0.2222], ["Si", 0.5, 0.5, 0.2222], ["Si", 0.6667, 0.8333, 0.2222], ["Si", 0.5, 1.0, 0.2222], ["Si", 0.6667, 0.3333, 0.2222], ["Si", 0.8333, 0.6667, 0.2222], ["Si", 0.8333, 0.1667, 0.2222], ["C", 0.1667, 0.6667, 0.2361], ["C", 0.3333, 0.0, 0.2361], ["C", 0.1667, 0.1667, 0.2361], ["C", 0.3333, 0.5, 0.2361], ["C", 0.5, 0.8333, 0.2361], ["C", 0.5, 0.3333, 0.2361], ["C", 0.6667, 0.6667, 0.2361], ["C", 0.8333, 0.0, 0.2361], ["C", 0.6667, 0.1667, 0.2361], ["C", 0.8333, 0.5, 0.2361], ["C", 0.0, 0.8333, 0.2361], ["C", 0.0, 0.3333, 0.2361], ["H", 0.1667, 0.6667, 0.2597], ["H", 0.3333, 0.0, 0.2597], ["H", 0.1667, 0.1667, 0.2597], ["H", 0.3333, 0.5, 0.2597], ["H", 0.5, 0.8333, 0.2597], ["H", 0.5, 0.3333, 0.2597], ["H", 0.6667, 0.6667, 0.2597], ["H", 0.8333, 0.0, 0.2597], ["H", 0.6667, 0.1667, 0.2597], ["H", 0.8333, 0.5, 0.2597], ["H", 0.0, 0.8333, 0.2597], ["H", 0.0, 0.3333, 0.2597], ["Ge", 0.1093, 0.6954, 0.8546], ["O", 0.1271, 0.6528, 0.9155], ["O", 0.6454, 0.3277, 0.9637], ["O", 0.4908, 0.4985, 0.6413], ["Ge", 0.2235, 0.6692, 0.7563], ["Ge", 0.8665, 0.2507, 0.7991], ["O", 0.2703, 0.0294, 0.9162], ["O", 0.5103, 0.0043, 0.9646], ["Zr", 0.4374, 0.3385, 0.84], ["O", 0.1647, 0.3208, 0.641], ["O", 0.0296, 0.0506, 0.9104], ["O", 0.3753, 0.934, 0.8013], ["O", 0.8097, 0.5059, 0.9121], ["O", 0.8107, 0.6303, 0.7866], ["Ge", 0.0002, 0.7284, 0.7879], ["O", 0.9725, 0.5257, 0.8653], ["O", 0.5003, 0.3313, 0.702], ["O", 0.0712, 0.9156, 0.7905], ["O", 0.0009, 0.0141, 0.6407], ["Ge", 0.9544, 0.624, 0.9368], ["O", 0.1515, 0.3218, 0.9631], ["O", 0.9893, 0.5102, 0.9623], ["O", 0.3513, 0.8426, 0.7423], ["O", 0.2841, 0.6365, 0.7895], ["O", 0.3576, 0.1549, 0.8581], ["O", 0.2734, 0.24, 0.8009], ["O", 0.0593, 0.6683, 0.7573], ["Ge", 0.6854, 0.395, 0.7078], ["O", 0.726, 0.2513, 0.7024], ["Ge", 0.1269, 0.2383, 0.8258], ["Ge", 0.1038, 0.9475, 0.9371], ["O", 0.442, 0.8172, 0.9171], ["O", 0.3012, 0.1229, 0.6406], ["O", 0.8539, 0.7184, 0.8639], ["Zr", 0.9429, 0.9276, 0.8736], ["O", 0.7008, 0.4001, 0.746], ["O", 0.8221, 0.1597, 0.6404], ["Ge", 0.5813, 0.9219, 0.9417], ["O", 0.5429, 0.1689, 0.9123], ["O", 0.2802, 0.7093, 0.8508], ["O", 0.766, 0.0253, 0.7366], ["O", 0.8466, 0.6596, 0.9639], ["O", 0.6583, 0.8414, 0.9631], ["O", 0.1753, 0.0997, 0.6871], ["Ge", 0.6527, 0.8515, 0.6765], ["Ge", 0.3145, 0.4513, 0.7273], ["O", 0.2719, 0.3763, 0.8456], ["O", 0.5383, 0.3601, 0.795], ["Ge", 0.6293, 0.1036, 0.8899], ["O", 0.0585, 0.0714, 0.8429], ["O", 0.7109, 0.0367, 0.9146], ["O", 0.7963, 0.8791, 0.796], ["O", 0.6672, 0.2995, 0.6439], ["O", 0.2096, 0.5325, 0.7328], ["O", 0.5332, 0.787, 0.8211], ["Ge", 0.3368, 0.1677, 0.7114], ["O", 0.019, 0.0151, 0.9635], ["Ge", 0.2829, 0.658, 0.9281], ["Ge", 0.3982, 0.5601, 0.6631], ["Ge", 0.4763, 0.5191, 0.9263], ["O", 0.9948, 0.9876, 0.7425], ["Zr", 0.9963, 0.1948, 0.9355], ["O", 0.3256, 0.6703, 0.9654], ["O", 0.7194, 0.087, 0.8101], ["O", 0.8921, 0.2936, 0.7602], ["O", 0.7734, 0.9464, 0.859], ["O", 0.8073, 0.8646, 0.6929], ["O", 0.6145, 0.4563, 0.8612], ["O", 0.5055, 0.0085, 0.639], ["O", 0.5068, 0.6902, 0.6897], ["Ge", 0.7347, 0.5784, 0.8875], ["Ge", 0.2195, 0.9623, 0.6661], ["O", 0.3209, 0.5235, 0.9154], ["Ge", 0.7465, 0.1771, 0.7372], ["Ge", 0.7237, 0.4428, 0.7833], ["Ge", 0.3807, 0.3023, 0.7694], ["O", 0.2534, 0.2585, 0.7352], ["O", 0.0044, 0.3046, 0.8984], ["Ge", 0.3654, 0.7724, 0.8168], ["O", 0.658, 0.824, 0.6393], ["O", 0.6417, 0.005, 0.6853], ["Ge", 0.8976, 0.0162, 0.7153], ["O", 0.0646, 0.8068, 0.684], ["O", 0.3421, 0.1691, 0.9644], ["O", 0.8056, 0.3764, 0.8066], ["O", 0.1553, 0.8491, 0.9634], ["O", 0.2972, 0.4238, 0.6892], ["O", 0.4708, 0.9856, 0.87], ["O", 0.4522, 0.3505, 0.9161], ["Ge", 0.6633, 0.137, 0.6583], ["O", 0.8217, 0.551, 0.6932], ["O", 0.5001, 0.514, 0.9641], ["Ge", 0.9382, 0.3503, 0.8685], ["Ge", 0.0849, 0.1681, 0.6637], ["O", 0.3242, 0.6416, 0.6411], ["Ge", 0.4176, 0.995, 0.7648], ["Ge", 0.9459, 0.6477, 0.6646], ["O", 0.1955, 0.8356, 0.6381], ["Ge", 0.9644, 0.9913, 0.7804], ["O", 0.7513, 0.2351, 0.866], ["O", 0.3642, 0.1282, 0.7523], ["O", 0.9936, 0.5335, 0.6437], ["O", 0.8425, 0.1625, 0.9641], ["O", 0.0741, 0.6853, 0.8168], ["O", 0.0101, 0.1719, 0.7918], ["Ge", 0.7099, 0.9281, 0.8231], ["O", 0.9795, 0.1739, 0.693], ["O", 0.995, 0.3119, 0.8319], ["O", 0.357, 0.0278, 0.6945], ["O", 0.6334, 0.644, 0.9071], ["Ge", 0.3228, 0.0094, 0.8808], ["O", 0.1501, 0.8697, 0.8665], ["O", 0.9796, 0.7919, 0.9178], ["Ge", 0.4935, 0.2472, 0.9403], ["O", 0.4448, 0.4854, 0.7554], ["O", 0.5978, 0.1178, 0.7602], ["O", 0.8345, 0.6761, 0.6403]]}, "definitions": "The barrier for holes is the channel's valence edge less the insulator's, and that for electrons is the insulator's conduction edge less the channel's. By our own rule, the glass's valence edge passes over one filled level for every 20 anions, which in oxides usually puts it 0.2 to 0.7 eV under the highest, and with nitrogen can put it further. Its conduction edge passes over up to as many empty levels that are spread over fewer than ten atoms.", "run_times": ["r²SCAN and HSE06 on the channel's crystal (8 atoms): 8 s on 16 vCPUs (Intel Xeon).", "melt, quench and vibrations of the glass with PET-MAD, 6 runs (114 atoms): 2,086 to 2,244 s each on 4 vCPUs (AMD EPYC).", "r²SCAN relaxation of the glass in the DFT code, 6 runs (114 atoms): 181 to 609 s each on 16 vCPUs (AMD EPYC, Intel Xeon).", "levels of the glass in the DFT code, once with HSE06 and twice with dielectric-dependent PBE0, 6 runs (114 atoms): 412 to 1,887 s each on 16 vCPUs (AMD EPYC, Intel Xeon).", "melt and quench of the insulator on the channel with PET-MAD, 10 runs (285 atoms): 617 to 4,055 s each on 16 vCPUs (AMD EPYC, Intel Xeon).", "r²SCAN relaxation of the stack in the DFT code, 10 runs (381 atoms): 232 to 608 s each on 16 vCPUs (Intel Xeon)."]}